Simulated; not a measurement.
{"formula": "Sr2Ag4SnGe3", "space_group": "P-4m2", "property": "plasma frequency and Fermi velocity", "method": {"name": "r²SCAN", "program": "The DFT code and BoltzTraP2 26.3.1", "known_error": "In our tests on 28 metals, its plasma frequencies missed the measured ones by 13% in the median and were mostly too high, most of all in the magnets Fe and FeSn, at 1.7 and 2.6 times the measured."}, "notes": ["BoltzTraP2 interpolated the bands from 1518 irreducible k-points. The sums over the Fermi surface are at 300 K, without spin–orbit coupling. The plasma frequency is Drude's, unscreened. All electrons are taken to have one mean free path λ, which isn't calculated. Correlations that make electrons heavier are left out."], "values": {"plasma_frequency_eV": 5.03, "rms_fermi_velocity_1e5_m_per_s": 7.41, "resistivity_times_mean_free_path_1e-16_ohm_m2": 14.8, "lowest_plasma_frequency_eV": 4.34, "highest_plasma_frequency_eV": 5.35, "resistivity_times_mean_free_path_along_best_axis_1e-16_ohm_m2": 13.1, "resistivity_times_mean_free_path_along_worst_axis_1e-16_ohm_m2": 20.3}, "structure": {"cell": {"a": 4.47, "c": 11.333}, "sites": [["Sr", "2g", 0, 0.5, 0.2363], ["Ag", "1a", 0, 0, 0], ["Ag", "1b", 0.5, 0.5, 0], ["Ag", "2g", 0, 0.5, 0.6463], ["Sn", "1c", 0.5, 0.5, 0.5], ["Ge", "1d", 0, 0, 0.5], ["Ge", "2g", 0, 0.5, 0.8722]], "relaxed_in": "r²SCAN", "starting_structure": "a calculated one from the Alexandria database"}, "ground_state": {"method": "r²SCAN", "program": "dft", "energy_above_hull_meV_per_atom": 72, "magnetic_order": "none"}, "notes_on_the_results": {"notes": ["The plasma frequency is 5.35 eV in the ab plane and 4.34 along c, with a root mean square of 5.03. On their own k-mesh, these sums have 0.40 states per eV and atom at the Fermi level.", "The resistivity times λ is 13.1 × 10⁻¹⁶ Ω m² in the ab plane and 20.3 along c, with a harmonic mean of 14.8."]}, "run_times": {"this_property": ["r²SCAN single point with band energies (10 atoms, 196 k-points, bands at 45 k-points): 40 s on 4 vCPUs (AMD EPYC).", "r²SCAN single point with band energies, 9 runs (10 atoms, 196 k-points): from 13 s (bands at 105 k-points) to 83 s (bands at 320 k-points) on 16 vCPUs, summing to 6.3 min.", "BoltzTraP2, band interpolation and Boltzmann transport, 5 runs (10 atoms, 6 bands): from 5 s (45 irreducible k-points) to 17 s (1,518 irreducible k-points) on 4 vCPUs (Intel Xeon), summing to 42 s.", "Together these used 1.8 vCPU-hours."]}}